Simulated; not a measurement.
{"step": "SiHCl* → SiCl* + H*", "face": "IrSi(011)", "about": "Part of a network of reactions for the thermal atomic layer deposition of IrSi on itself. The slab was cut from the crystal at rev-vdW-DF2's lattice (a = 5.556, b = 3.295, c = 6.265 Å), and is 7.4 Å thick, with its lowest 50% of atoms held and Si outermost. In rev-vdW-DF2 it had the lowest surface energy, by only 1 to 3%, of 38 endings of 9 low-index faces that aren't polar, each in its smallest cell, at chemical potentials midway between those of the film's equilibria with its two neighbouring solids. In rev-vdW-DF2's tests of this slab with Cl, CO and an adatom, a finer k-mesh than the energies' moved an energy of adsorption by up to 0.03 eV (1.6%), and more held layers by 0.07 eV (4.1%), where the percentages are of those energies' mean size.", "method": "Plane-wave PAW DFT in our DFT code. rev-vdW-DF2 made the structures and vibrations, from starts that learned potentials proposed, and r²SCAN+rVV10, optB88-vdW and RPBE are single points on those structures. optB88-vdW is close kin to rev-vdW-DF2, so their agreement shows little, and RPBE has no dispersion, so it binds large fragments too weakly. A star marks what is adsorbed. Each fragment is alone in its cell on a clean face, where a film that grows is crowded and rough. Energies are electronic, with no zero-point energy unless they say so. The slab is Ir48Si48, with its lowest 48 atoms held, in a cell of 1.57 nm² by 25 Å, with a dipole correction. Its k-mesh is 2×2 shifted for structures and 2×2 shifted for energies, which are extrapolated from a Gaussian smearing of 0.2 eV. Each energy had a search for lower electronic states. rev-vdW-DF2's also tested for a magnet, and the other methods have spin only where it found one. Wavenumbers are with the slab held still, so by the reduced mass the stretch of a bond to one of its atoms is too low, by up to about half where that atom is much the lighter. Reactants and products are each at their lowest found, and apart, from runs that aren't among those timed here. Atoms count as bonded within 1.22 times the sum of their covalent radii plus 0.1 Å, and hollows of different stacking aren't told apart.", "search": "The learned potential PET-MAD began 18 scans and 40 guesses with the bonds half made, and refined the lowest, which it also tried at 24 other places. Another learned potential climbed from 32 copies of the lowest tops. DFT tried 3 of the lowest paths, and a lower one may exist. Moves between sites and conformers are taken to be faster than the step. One calculator jumped between all these structures, which is the likely cause of any warning on its trajectory's energy.", "known_errors": ["Against 15 barriers of small molecules on Ru, Rh, Ir and NiAl, derived from measurements (three are those of functionals that match molecular beams, one of them RPBE), the mean absolute error was 0.41 eV (46% of the mean size) in rev-vdW-DF2, 0.50 (55%) in r²SCAN+rVV10, 0.35 (39%) in optB88-vdW and 0.16 (18%) in RPBE. On average rev-vdW-DF2 put the 7 from the gas 0.56 eV (77%) too low, the 5 splittings on the surface 0.29 eV (31%) too low and the 3 recombinations 0.28 eV (22%) too high. In rev-vdW-DF2, 29 differences between them of over 0.2 eV (0.87 on average) were 58% off, and 86% had the right sign. So rev-vdW-DF2 missed our pass mark (0.2 eV and 25%, with differences under 50% off and 85% right in sign). RPBE met it. Trends between faces are barely tested. No measured case had a halogen, a precursor or a large ligand, or was on Mo or a silicide.", "A random 162 steps were searched again on PET-MAD alone, about three times as hard and from another seed. In rev-vdW-DF2 its top was over 0.1 eV lower (about 14% of a typical barrier) in 24, and that much higher in 11. Only 10 of the lower ones were converged saddles that lead to the products, and those were at most 0.5 eV lower.", "As a test of the program alone, VASP made r²SCAN+rVV10 single points on the same structures for 1099 steps of smaller fragments without spin. Its barriers differed from our DFT code's by a mean 0.004 eV (0.6% of their mean size), and by at most 0.03."], "outcome": "The top is a saddle that was converged on DFT's forces, with a negative curvature along its mode. DFT relaxations from its two sides gave the structures before and after it. Those could stop at 0.05 eV/Å, so either may be a shelf and no true minimum.", "top_above_the_reactants_eV": {"rev-vdW-DF2": 0.33, "r²SCAN+rVV10": 0.38, "optB88-vdW": 0.35, "RPBE": 0.29, "range": "0.09 eV, 27% of their mean size (0.05 eV without RPBE)"}, "reaction_energy_eV": {"rev-vdW-DF2": 0.06, "r²SCAN+rVV10": 0.04, "optB88-vdW": 0.17, "RPBE": -0.05, "range": "0.22 eV, of values near zero (0.13 eV without RPBE)", "signs": "differ, but only by RPBE's"}, "rates": {"about": "By transition-state theory, at kT/h over the highest in free energy of the top and the two sides, with no tunnelling, diffusion or count of equivalent paths. Where two fragments meet, a constant is per site, and is to be multiplied by both coverages. The adsorbate's atoms vibrate harmonically on a rigid slab, with imaginary modes and those under 50 cm⁻¹ raised to that, which understates the entropy of what is loosely bound.", "°C": [200, 300, 400], "forward": {"rev-vdW-DF2_zero_point_change_to_the_top_eV": -0.04, "rev-vdW-DF2_prefactor_over_the_top_at_300_°C_per_s": "5.0e+12", "log10_rate_constant_per_s": {"rev-vdW-DF2": [9.6, 10.2, 10.6], "r²SCAN+rVV10": [9.1, 9.8, 10.2], "optB88-vdW": [9.4, 10.0, 10.4], "RPBE": [10.0, 10.5, 10.9], "range": [0.9, 0.7, 0.7], "range_without_RPBE": [0.5, 0.4, 0.4]}}, "backward": {"rev-vdW-DF2_zero_point_change_to_the_top_eV": -0.01, "rev-vdW-DF2_prefactor_over_the_top_at_300_°C_per_s": "3.7e+12", "log10_rate_constant_per_s": {"rev-vdW-DF2": [9.8, 10.3, 10.6], "r²SCAN+rVV10": [9.1, 9.7, 10.1], "optB88-vdW": [10.7, 11.0, 11.3], "RPBE": [9.1, 9.7, 10.1], "range": [1.6, 1.3, 1.2], "range_without_RPBE": [1.6, 1.3, 1.2]}}}, "in_rev-vdW-DF2": {"apart": {"SiHCl*": "Si to 2 Ir", "H*": "H to 1 Ir", "SiCl*": "Si to 3 Ir and 2 Si"}, "along_the_path": {"before": {"eV_against_the_top_on_the_structures_mesh": -0.32, "parting_Si1–H2_Å": 1.5, "bonded": "Si to 2 Ir"}, "top": {"eV_against_the_top_on_the_structures_mesh": 0.0, "parting_Si1–H2_Å": 2.36, "bonded": "Si to 2 Ir and 1 Si; H to 1 Si"}, "after": {"eV_against_the_top_on_the_structures_mesh": -0.01, "parting_Si1–H2_Å": 2.73, "bonded": "Si to 2 Ir; H to 1 Si"}}, "at_the_top": {"bonds_to_the_slab_Å": {"Si1–Ir(s)": [2.29, 2.3], "Si1–Si(s)": [2.87], "H2–Si(s)": [1.54]}, "own_bonds_Å": {"Si1–Cl3": 2.06}, "bader_charge_e": 0.23, "bader_charges_e": {"Si1": 1.57, "H2": -0.62, "Cl3": -0.72}, "work_function_eV": {"clean": 4.95, "with_it": 4.93}, "d_band_centre_of_the_bonded_atoms_when_clean_eV": -2.11, "largest_move_of_a_slab_atom_Å": 0.28, "wavenumbers_cm-1": "18 53 73 212 277 374 575 669 1828", "structure_Å": "Si1 0.00 0.00 1.21; H2 -2.25 -0.52 1.68; Cl3 0.21 0.90 3.06; Ir(s) -0.69 0.89 -0.79; Ir(s) 1.34 -1.05 -0.33; Si(s) -2.66 -0.32 0.21"}}, "doubts": ["Some of these results are doubtful; see the notes after them."], "notes_on_the_results": {"doubts": ["On a rigid slab the saddle has no imaginary mode, so its lowest one is left out of the rates."]}, "run_times": ["a search for a fragment's poses with the learned potential PET-MAD (99 atoms): 184 s on 16 vCPUs (AMD EPYC).", "a search for a step's saddles with the learned potential PET-MAD (99 atoms): 470 s on 16 vCPUs (Intel Xeon).", "rev-vdW-DF2 search for a saddle and its ends in our DFT code, with the learned potential PET-MAD choosing the steps (99 atoms): 830 s on 16 vCPUs (AMD EPYC).", "rev-vdW-DF2 relaxation of a slab in our DFT code (96 atoms): 55 s on 16 vCPUs (AMD EPYC).", "rev-vdW-DF2 single point on a slab in our DFT code, with a search for lower electronic states, 3 runs (96 to 99 atoms): 29 to 457 s each on 16 vCPUs (AMD EPYC, Intel Xeon).", "r²SCAN+rVV10 single point on a slab in our DFT code, with a search for lower electronic states, 2 runs (96 to 99 atoms): 116 to 198 s each on 16 vCPUs (AMD EPYC).", "optB88-vdW single point on a slab in our DFT code, with a search for lower electronic states, 2 runs (96 to 99 atoms): 31 to 83 s each on 16 vCPUs (AMD EPYC, Intel Xeon).", "RPBE single point on a slab in our DFT code, with a search for lower electronic states, 2 runs (96 to 99 atoms): 21 to 46 s each on 16 vCPUs (AMD EPYC).", "searches for saddles and their ends with a learned potential, and not DFT (99 atoms): 27 s on one shared H100.", "rev-vdW-DF2 force constants of an adsorbate by finite differences in our DFT code (99 atoms): 286 s on 16 vCPUs (AMD EPYC)."]}